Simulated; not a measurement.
{"material": "amorphous SiO₂/largely crystalline HfO₂ with an oxide layer of 75% Mo and 25% Dy", "family": "dipole layers between amorphous silica and largely crystalline hafnia", "design": {"dopant": "Mo", "codopant": "Dy", "share": 25}, "added_cations_1e14_per_cm2": {"Dy": 1.81, "Mo": 5.44}, "method": "Learned potentials made this structure. NEP89 quenched the two films, and PET-MAD relaxed them, and then, with every mass set to 25 u, melted the middle of the stack at 5000 K, held it at 3200 K for 4.5 ps, cooled it to 1400 K in 9 ps and then to 100 K, and relaxed it. r²SCAN in our DFT code at 500 eV (PAW, Γ point, dipole correction) then relaxed it for up to 12 steps, towards 0.12 eV/Å. Atoms tagged 0 stayed where the potentials put them, and those tagged 2 moved as one body. The undoped stacks' and crystalline oxides' values were calculated beforehand in our DFT code, with the same PAW files. A threshold shift is the vacuum step of a blank, which is the same stack with a layer of HfO₂, less this stack's. The learned potential is poor for open 4f shells, so it melted Y in place of Dy, and only the DFT relaxation tells the two apart. There Dy is trivalent, with its 4f electrons held in the core, so their levels are left out of the gap.", "check_against_measurements": "This method missed its check: for six elements, differences between mean shifts were 0.32 V off, where 0.25 was allowed and predicting no change gives 0.44. That supports a large change's direction, and not its size. The other quantities are unchecked. Measured with Dy alone, in other stacks: about −0.25 V from a 1 nm cap, of which an unknown share reached the interface (Van Elshocht et al., Journal of Vacuum Science and Technology B 27, 209, 2009). No measured shift was compared for Mo.", "limits": "There is no silicon channel, gate metal or fixed charge, and the layer was put at the interface by hand. The potentials have no explicit long-range electrostatics. PET-MAD's energies favour large dipoles more than r²SCAN's do, so it probably exaggerates differences between layers. The slab's free faces can set its gap. The melt's height is fixed by an assumed volume for each oxide, which the added thickness mostly repeats.", "note": "This is one small glass. Its step scatters from glass to glass by 0.6 to 1.2 V, depending on the layer, so only the mean of many is a prediction. A state's shares are as our DFT code divides it among the atoms, and another division would give other shares.", "caution": "Some of these results are doubtful; see the notes after them.", "zero_of_the_shifts": "The blank only adds HfO₂ to HfO₂, which should shift nothing, yet its vacuum step lies 0.26 ± 0.05 V from that of the stack with no layer, for an unknown cause. So the zero of these shifts is unsure by about that much, and those from the blank were mostly more negative than the measured ones. This layer's mean shift is negative from the blank and positive from the stack with no layer, so the calculation doesn't show which way it moves a threshold.", "threshold_shift_of_all_cells_V": {"mean": -0.153, "standard_error": 0.077, "cells": 123, "mean_from_the_stack_with_no_layer": 0.105}, "r2SCAN": {"vacuum_step_hafnia_less_silica_eV": -1.954, "slab_gap_eV": 2.42, "highest_filled_state_shares": {"O": 0.95, "Si": 0.01, "Hf": 0.03, "Mo": 0.0, "Dy": 0.01}, "lowest_empty_state_shares": {"O": 0.4, "Si": 0.0, "Hf": 0.01, "Mo": 0.59, "Dy": 0.0}, "threshold_shift_V": 0.539, "largest_force_left_eV_per_angstrom": 0.11, "dopants": {"Dy": {"effective_coordination_number": 5.39, "oxygen_bond_angstrom": 2.24, "share_of_its_oxygens_on_Si": 0.17, "share_of_its_oxygens_on_Hf": 0.58}, "Mo": {"effective_coordination_number": 3.89, "oxygen_bond_angstrom": 1.779, "share_of_its_oxygens_on_Si": 0.14, "share_of_its_oxygens_on_Hf": 0.27}}, "Si_O_Si_bridges": 46, "oxygens_on_one_Si": 4, "O_O_bonds": 0}, "structure_from_the_learned_potentials": {"cell_angstrom": [10.5, 10.5, 30.0], "elements": "O O O O O Si Si O Si Si Si O Si Si O O O Si O Si Si O O Si Si Si O O O O O Si O O O O O O O O Si O O O Si O O O O O O O O Si O O O Si Si O Si Si Si O Si O Si O O O O O Hf O O O Hf O Hf O O O O O O O Hf O O O Hf Hf O O O O Hf O O O O O O Hf Hf O Hf O Hf O O Hf O O Hf Hf O O Hf O Hf O Hf O Hf O Hf O O Hf O Hf O O Hf O O O O O O O Hf Hf Mo Dy O O Mo Mo O O Mo O Mo O O O O O Dy O O Mo O O O O O O O O O", "tags": "10101100000011110010110100110001001100111010000101011100101101001011011021122222121211221221222121211111111222211122211221121112221212122121121111111111111111111111111111111", "positions_angstrom": [[9.881, 7.79, 10.745], [6.463, 9.793, 5.039], [8.254, 6.172, 11.936], [7.145, 3.904, 5.419], [5.946, 4.988, 12.324], [9.193, 0.97, 8.785], [5.062, 9.721, 5.877], [4.737, 3.018, 5.963], [2.286, 0.317, 5.956], [1.471, 7.931, 7.225], [6.609, 5.971, 8.312], [3.157, 4.156, 7.693], [2.045, 5.878, 11.411], [9.639, 6.205, 11.08], [1.482, 7.97, 8.837], [2.319, 5.446, 9.876], [5.326, 6.929, 7.937], [5.747, 4.28, 6.154], [1.372, 4.092, 19.216], [3.699, 2.698, 7.152], [10.271, 9.387, 10.93], [4.66, 3.394, 10.84], [3.79, 0.089, 5.32], [4.525, 4.233, 12.232], [8.681, 3.822, 5.987], [6.807, 9.943, 8.306], [9.498, 10.242, 9.801], [3.872, 8.728, 9.867], [4.597, 8.189, 5.767], [6.177, 4.528, 7.705], [0.676, 4.201, 8.331], [3.94, 2.26, 9.912], [8.748, 3.639, 7.607], [8.982, 10.395, 5.099], [0.48, 5.644, 11.865], [6.835, 5.662, 9.846], [1.889, 9.407, 6.668], [8.011, 6.479, 7.591], [9.618, 2.36, 9.548], [7.567, 0.859, 8.611], [2.134, 4.17, 8.935], [4.516, 2.015, 8.371], [4.372, 3.458, 13.634], [9.978, 0.842, 7.316], [9.97, 1.032, 5.7], [5.452, 10.163, 7.416], [8.366, 7.775, 5.276], [3.933, 0.934, 10.79], [2.732, 6.909, 6.973], [1.336, 9.688, 10.614], [0.962, 0.732, 5.092], [2.721, 10.115, 12.76], [7.607, 0.723, 12.131], [2.294, 8.476, 10.148], [9.45, 2.54, 5.34], [2.49, 1.681, 6.83], [5.718, 7.296, 11.35], [7.912, 9.303, 5.618], [5.308, 8.673, 10.655], [6.487, 9.096, 9.624], [9.066, 6.73, 6.331], [6.719, 6.048, 11.405], [4.341, 6.862, 6.628], [4.889, 5.607, 5.723], [4.088, 0.182, 12.218], [9.337, 5.275, 5.649], [9.706, 3.852, 8.89], [5.248, 9.621, 11.94], [0.046, 7.358, 6.661], [2.276, 7.461, 11.418], [9.423, 5.109, 9.881], [7.828, 9.237, 7.251], [9.637, 9.434, 23.421], [8.386, 5.97, 14.925], [0.457, 7.159, 14.79], [0.25, 0.684, 23.142], [6.969, 7.683, 24.512], [5.817, 2.434, 24.952], [4.378, 2.432, 23.432], [3.009, 9.425, 24.894], [6.943, 2.199, 20.714], [0.565, 5.934, 24.958], [9.299, 3.942, 19.241], [5.818, 5.937, 24.952], [4.159, 9.367, 21.263], [4.13, 5.937, 21.219], [6.97, 4.184, 24.518], [3.008, 5.928, 24.906], [0.015, 3.973, 14.968], [0.251, 4.182, 23.145], [9.635, 2.434, 23.424], [2.659, 7.676, 20.749], [2.972, 0.682, 22.947], [5.498, 4.182, 23.136], [3.009, 2.424, 24.91], [9.389, 7.88, 19.317], [9.636, 5.934, 23.42], [1.535, 0.738, 19.15], [0.566, 2.431, 24.961], [7.742, 8.803, 13.41], [4.154, 2.485, 21.274], [9.462, 0.691, 19.32], [6.5, 7.378, 19.813], [5.325, 2.608, 19.578], [8.166, 7.856, 20.808], [2.523, 6.038, 16.745], [5.324, 9.282, 19.551], [5.499, 7.68, 23.126], [4.38, 5.93, 23.431], [2.975, 7.67, 22.946], [8.256, 2.437, 24.89], [8.267, 0.68, 20.879], [3.96, 3.565, 16.1], [1.631, 9.413, 20.874], [1.718, 7.679, 24.531], [1.716, 4.179, 24.537], [8.225, 4.184, 22.933], [9.43, 9.465, 21.333], [5.145, 5.943, 19.41], [8.225, 0.688, 22.932], [6.966, 0.684, 24.515], [8.999, 5.918, 21.169], [2.8, 0.672, 20.761], [8.257, 9.434, 24.882], [8.142, 4.007, 20.798], [1.644, 2.388, 21.06], [1.349, 7.844, 16.768], [2.973, 4.171, 22.953], [0.567, 9.431, 24.959], [4.382, 9.43, 23.424], [6.343, 2.09, 17.843], [1.718, 0.68, 24.533], [4.449, 0.68, 19.415], [0.253, 7.684, 23.137], [0.29, 2.401, 19.47], [5.818, 9.434, 24.945], [8.257, 5.938, 24.884], [1.562, 5.98, 20.99], [8.228, 7.682, 22.93], [1.479, 7.713, 18.894], [9.475, 2.42, 21.304], [5.496, 0.684, 23.13], [2.653, 4.192, 20.792], [0.233, 9.516, 19.239], [9.992, 5.753, 15.336], [1.293, 10.036, 14.208], [2.341, 1.551, 14.813], [8.54, 0.798, 16.929], [9.719, 2.415, 15.786], [6.825, 0.713, 16.766], [10.236, 6.094, 17.076], [6.3, 9.786, 17.695], [4.077, 5.389, 16.189], [2.389, 8.958, 15.651], [8.255, 10.407, 13.451], [4.45, 6.092, 14.714], [5.343, 5.876, 17.369], [2.4, 2.794, 9.756], [8.189, 3.128, 15.932], [6.95, 9.684, 20.64], [0.032, 5.871, 19.347], [6.474, 4.497, 19.842], [4.862, 1.087, 16.029], [4.005, 2.048, 14.831], [9.835, 0.994, 14.589], [0.157, 2.364, 17.261], [4.017, 4.144, 19.225], [10.033, 9.876, 12.498], [3.151, 5.112, 12.276], [4.042, 7.743, 19.201], [4.705, 1.074, 13.434], [0.179, 9.329, 17.267], [7.118, 0.491, 14.897]]}, "structure_after_r2SCAN": {"cell_angstrom": [10.5, 10.5, 30.0], "elements": "O O O O O Si Si O Si Si Si O Si Si O O O Si O Si Si O O Si Si Si O O O O O Si O O O O O O O O Si O O O Si O O O O O O O O Si O O O Si Si O Si Si Si O Si O Si O O O O O Hf O O O Hf O Hf O O O O O O O Hf O O O Hf Hf O O O O Hf O O O O O O Hf Hf O Hf O Hf O O Hf O O Hf Hf O O Hf O Hf O Hf O Hf O Hf O O Hf O Hf O O Hf O O O O O O O Hf Hf Mo Dy O O Mo Mo O O Mo O Mo O O O O O Dy O O Mo O O O O O O O O O", "tags": "10101100000011110010110100110001001100111010000101011100101101001011011021122222121211221221222121211111111222211122211221121112221212122121121111111111111111111111111111111", "positions_angstrom": [[9.916, 7.807, 10.754], [6.463, 9.793, 5.039], [8.273, 6.191, 11.93], [7.145, 3.904, 5.419], [5.979, 4.97, 12.313], [9.201, 0.972, 8.787], [5.062, 9.721, 5.877], [4.737, 3.018, 5.963], [2.286, 0.317, 5.956], [1.471, 7.931, 7.225], [6.609, 5.971, 8.312], [3.157, 4.156, 7.693], [2.062, 5.89, 11.396], [9.658, 6.22, 11.073], [1.5, 7.98, 8.838], [2.325, 5.451, 9.864], [5.326, 6.929, 7.937], [5.747, 4.28, 6.154], [1.627, 4.126, 19.211], [3.699, 2.698, 7.152], [10.326, 9.401, 10.922], [4.664, 3.398, 10.835], [3.79, 0.089, 5.32], [4.543, 4.245, 12.221], [8.681, 3.822, 5.987], [6.807, 9.943, 8.306], [9.536, 10.25, 9.804], [3.908, 8.73, 9.877], [4.597, 8.189, 5.767], [6.177, 4.528, 7.705], [0.676, 4.201, 8.331], [3.94, 2.264, 9.912], [8.748, 3.639, 7.607], [8.982, 10.395, 5.099], [0.5, 5.656, 11.86], [6.836, 5.685, 9.848], [1.889, 9.407, 6.668], [8.011, 6.479, 7.591], [9.621, 2.366, 9.548], [7.573, 0.852, 8.628], [2.134, 4.172, 8.93], [4.516, 2.015, 8.371], [4.359, 3.464, 13.616], [9.978, 0.842, 7.316], [9.97, 1.032, 5.7], [5.452, 10.163, 7.416], [8.366, 7.775, 5.276], [3.925, 0.946, 10.795], [2.732, 6.909, 6.973], [1.388, 9.708, 10.601], [0.962, 0.732, 5.092], [2.812, 10.086, 12.771], [7.731, 0.881, 12.127], [2.329, 8.482, 10.139], [9.45, 2.54, 5.34], [2.49, 1.681, 6.83], [5.726, 7.301, 11.38], [7.912, 9.303, 5.618], [5.348, 8.674, 10.656], [6.52, 9.06, 9.606], [9.066, 6.73, 6.331], [6.736, 6.057, 11.41], [4.341, 6.862, 6.628], [4.889, 5.607, 5.723], [4.153, 0.197, 12.212], [9.337, 5.275, 5.649], [9.705, 3.855, 8.889], [5.34, 9.675, 11.899], [0.046, 7.358, 6.661], [2.294, 7.47, 11.409], [9.432, 5.12, 9.879], [7.828, 9.237, 7.251], [9.888, 9.469, 23.418], [8.525, 6.031, 15.028], [0.586, 7.222, 14.812], [0.501, 0.719, 23.139], [7.22, 7.718, 24.509], [6.068, 2.469, 24.948], [4.629, 2.467, 23.429], [3.26, 9.46, 24.891], [7.205, 2.233, 20.702], [0.816, 5.969, 24.954], [9.547, 3.984, 19.245], [6.069, 5.972, 24.948], [4.417, 9.39, 21.258], [4.382, 5.972, 21.209], [7.221, 4.22, 24.514], [3.259, 5.964, 24.902], [0.138, 4.02, 14.948], [0.502, 4.217, 23.142], [9.886, 2.469, 23.421], [2.914, 7.714, 20.741], [3.223, 0.717, 22.944], [5.749, 4.217, 23.133], [3.26, 2.459, 24.907], [9.627, 7.917, 19.309], [9.887, 5.969, 23.417], [1.792, 0.772, 19.136], [0.817, 2.466, 24.958], [7.774, 8.901, 13.235], [4.405, 2.525, 21.274], [9.713, 0.727, 19.305], [6.742, 7.416, 19.824], [5.58, 2.645, 19.589], [8.416, 7.896, 20.8], [2.73, 6.073, 16.723], [5.576, 9.31, 19.545], [5.75, 7.715, 23.123], [4.632, 5.965, 23.428], [3.226, 7.705, 22.943], [8.508, 2.473, 24.886], [8.529, 0.715, 20.872], [4.112, 3.582, 16.105], [1.886, 9.448, 20.871], [1.969, 7.714, 24.528], [1.967, 4.214, 24.534], [8.476, 4.219, 22.93], [9.684, 9.502, 21.327], [5.4, 5.976, 19.403], [8.476, 0.723, 22.929], [7.217, 0.72, 24.512], [9.26, 5.956, 21.162], [3.051, 0.704, 20.751], [8.508, 9.47, 24.879], [8.395, 4.042, 20.793], [1.894, 2.419, 21.048], [1.56, 7.866, 16.747], [3.224, 4.207, 22.95], [0.818, 9.467, 24.956], [4.633, 9.465, 23.42], [6.553, 2.109, 17.846], [1.969, 0.715, 24.53], [4.696, 0.711, 19.434], [0.504, 7.72, 23.134], [0.541, 2.438, 19.457], [6.069, 9.469, 24.942], [8.508, 5.973, 24.881], [1.816, 6.02, 20.986], [8.478, 7.717, 22.927], [1.721, 7.755, 18.885], [9.734, 2.453, 21.297], [5.747, 0.719, 23.127], [2.907, 4.226, 20.785], [0.481, 9.55, 19.221], [10.145, 5.799, 15.369], [1.401, 10.06, 14.239], [2.472, 1.508, 14.886], [8.736, 0.83, 16.915], [9.863, 2.452, 15.774], [7.017, 0.736, 16.761], [10.435, 6.087, 17.102], [6.5, 9.796, 17.672], [4.284, 5.396, 16.195], [2.582, 8.966, 15.622], [8.362, 10.471, 13.393], [4.668, 6.054, 14.704], [5.564, 5.884, 17.361], [2.4, 2.8, 9.756], [8.326, 3.149, 15.938], [7.215, 9.726, 20.601], [0.284, 5.912, 19.362], [6.719, 4.533, 19.861], [5.101, 1.16, 15.997], [4.122, 2.058, 14.837], [9.97, 1.043, 14.567], [0.317, 2.422, 17.24], [4.267, 4.175, 19.222], [10.129, 9.903, 12.494], [3.181, 5.142, 12.262], [4.29, 7.773, 19.186], [4.782, 1.091, 13.416], [0.394, 9.357, 17.254], [7.287, 0.494, 14.894]]}, "notes_on_the_results": {"known_limit": "Where our DFT code holds a lanthanide's 4f shell in the core, it uses pslibrary's PAW files with an added f projector. That projector was set by agreement with VASP, so a repeat in VASP isn't wholly independent. "}, "run_times": ["melt and quench of 2 cells with the learned potential PET-MAD, 64 runs (173 atoms): 3,286 to 8,444 s each on 4 vCPUs (AMD EPYC, Intel Xeon).", "r²SCAN relaxation in our DFT code, 126 runs (173 atoms): 131 to 970 s each on 16 vCPUs (AMD EPYC, Intel Xeon).", "HSE06 single point in our DFT code, 4 runs (173 atoms): 811 to 1,374 s each on 16 vCPUs (AMD EPYC, Intel Xeon)."]}